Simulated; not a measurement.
{"material": "amorphous Ge₄₆S₅₄", "nominal_atomic_percent": {"Ge": 46.0, "S": 54.0}, "how_its_cells_were_made": "A learned potential (a NEP) cooled 6 melts of about 100 atoms (starting temperature 1200 K) at 0.7 K/ps, under 0.3 GPa, and another, PET-MAD, annealed them. VASP, in r²SCAN+rVV10 without spin, then relaxed each glass's atoms and volume at 0 K. The melts were cooled under a load, which was chosen to bring six trial glasses near their measured densities. So fast a quench leaves more disorder than a real glass has, and the composition may really crystallise or unmix.", "cell": "Number 2 of 6. One cell's values scatter about the glass's.", "atoms_in_the_cell": {"Ge": 46, "S": 54}, "structure": {"method": "A learned potential's quench, last relaxed in r²SCAN+rVV10 by our DFT code.", "cubic_cell_side_angstrom": 13.337, "positions_angstrom": {"Ge": [[11.26, 7.29, 10.56], [11.77, 3.44, 13.07], [1.02, 8.69, 1.13], [12.43, 3.2, 4.54], [0.77, 0.44, 3.3], [5.11, 7.13, 4.37], [2.03, 0.41, 8.47], [7.95, 0.47, 7.27], [12.92, 5.64, 1.96], [8.37, 8.6, 9.7], [2.58, 6.95, 12.13], [12.65, 5.34, 10.06], [2.22, 11.13, 10.69], [7.12, 5.7, 4.98], [0.98, 0.93, 11.58], [4.03, 12.9, 1.19], [10.18, 12.04, 2.85], [9.37, 0.95, 0.02], [3.39, 6.57, 7.45], [9.34, 9.4, 13.0], [12.03, 9.48, 9.66], [4.42, 7.32, 1.91], [4.52, 12.42, 7.19], [3.27, 12.26, 4.99], [8.97, 5.93, 0.13], [3.32, 2.95, 1.7], [12.6, 12.18, 9.57], [3.18, 4.86, 0.05], [6.17, 1.76, 12.4], [12.44, 9.75, 2.32], [9.19, 2.85, 3.71], [9.24, 8.47, 3.48], [8.12, 3.74, 9.46], [5.87, 9.92, 12.14], [7.17, 4.16, 7.01], [4.65, 1.65, 8.38], [5.81, 9.05, 7.13], [10.72, 3.73, 7.21], [10.75, 0.09, 5.51], [5.67, 2.29, 4.24], [0.08, 11.46, 3.87], [6.92, 12.7, 12.17], [1.83, 5.78, 10.03], [3.99, 8.79, 13.24], [13.24, 7.41, 6.78], [4.97, 3.06, 10.55]], "S": [[1.75, 7.72, 8.59], [10.75, 7.43, 12.81], [1.24, 11.42, 8.5], [9.11, 12.84, 11.71], [5.68, 9.22, 4.9], [6.71, 11.15, 0.49], [2.52, 10.3, 0.66], [12.33, 11.79, 5.79], [5.28, 1.75, 1.19], [2.11, 7.06, 2.27], [7.83, 9.68, 7.84], [6.61, 12.47, 6.13], [0.23, 11.95, 11.76], [6.95, 8.1, 11.39], [0.42, 4.1, 0.32], [8.57, 10.55, 3.7], [8.4, 2.38, 6.04], [1.98, 10.45, 4.49], [8.18, 2.77, 12.81], [0.55, 7.79, 12.46], [6.38, 4.79, 10.55], [11.58, 1.22, 13.21], [5.91, 11.49, 10.57], [10.61, 4.52, 4.84], [11.09, 10.76, 0.85], [12.17, 1.55, 3.05], [4.75, 12.68, 3.36], [5.13, 3.27, 6.54], [3.74, 3.51, 3.76], [11.61, 8.79, 7.52], [4.18, 10.24, 7.96], [10.59, 4.5, 1.38], [1.95, 1.03, 1.42], [0.05, 1.24, 9.41], [3.06, 6.7, 5.29], [0.6, 4.61, 3.92], [12.29, 2.06, 6.46], [8.76, 7.21, 5.29], [3.0, 3.54, 11.55], [8.18, 7.61, 1.69], [2.93, 4.63, 8.44], [9.92, 12.99, 7.71], [5.25, 5.53, 0.75], [9.82, 10.1, 10.46], [12.65, 5.19, 7.8], [1.91, 0.78, 5.16], [3.11, 0.07, 10.67], [5.51, 7.0, 8.0], [11.47, 8.13, 3.52], [9.33, 6.59, 9.51], [11.35, 3.64, 10.87], [8.53, 0.14, 1.91], [7.34, 4.25, 3.26], [7.0, 1.37, 9.09]]}}, "density": {"method": "The volume that VASP's r²SCAN+rVV10 gave after the learned potential's quench.", "known_error": "It was about 4% under the measured density in 32 chalcogenide glasses and films.", "g_per_cm3": 3.55}, "thermal_conductivity": {"method": "Calculated by the harmonic theory of Allen and Feldman, in r²SCAN+rVV10 without spin, by our plane-wave PAW DFT code. That relaxed the cell's atoms again at its volume, to 0.003 eV/Å, and found its force constants by perturbation theory, at 300 eV and Γ. They were interpolated to 4×4×4 wavevectors, with the long-ranged forces of the Born charges. A mode's diffusivity sums its couplings to the others by the heat flux, and we gave that sum's delta function a Gaussian's standard deviation of 0.57 meV, which is four spacings of the lower half of the modes. The modes have Bose–Einstein statistics, and the structure is frozen at every temperature. Anharmonicity, the long free paths of sound waves, any electrons' heat and a film's interfaces are left out.", "known_error": "It usually reads low, and it failed its check on changes. For about 35 chalcogenide glasses and films at room temperature, it gave a median of about 0.75 of the measured value, and 0.6 to 1.15 for eight in ten. Most bulk selenides read about 0.7, as did Ge₂Sb₂Te₅, the best-measured film, while one laboratory's films and two Te-rich glasses mostly read high. It followed the changes among bulk Ge–Ga–Se glasses, but among like tellurides it did worse than assuming none. Other temperatures are unchecked, and many such glasses soften or crystallise below 600 K.", "at_300_k_w_per_m_k": 0.268, "along_x_y_and_z_at_300_k_w_per_m_k": [0.298, 0.257, 0.249], "by_temperature_w_per_m_k": {"100 K": 0.217, "150 K": 0.243, "200 K": 0.257, "250 K": 0.264, "300 K": 0.268, "400 K": 0.273, "500 K": 0.275, "600 K": 0.276}}, "dielectric_response": {"method": "Perturbation theory in r²SCAN+rVV10 by our DFT code, on one shifted k-point, with the ions' part from the harmonic modes at Γ. One soft mode can dominate that part in a cell.", "known_error": "These weren't checked against measurements, and defect levels in a quenched cell's gap can inflate them. In 99 chalcogenide cells the electronic constant was a median 6% above that of a method in VASP, and the static one 9%. In this cell, the program warned that the k-points may be too few for this response.", "electronic_dielectric_constant": 8.6, "static_dielectric_constant": 16.9, "mean_born_charges_e": {"Ge": 2.3, "S": -1.96}}, "run_times": ["r²SCAN+rVV10 relaxation, perturbation theory with a field and Allen–Feldman sums in our DFT code (100 atoms): 612 s on 16 vCPUs (AMD EPYC)."]}